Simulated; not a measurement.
{"material": "amorphous SiO₂/largely crystalline HfO₂ with an oxide layer of 75% Ho and 25% Ce", "family": "dipole layers between amorphous silica and largely crystalline hafnia", "design": {"dopant": "Ho", "codopant": "Ce", "share": 25}, "added_cations_1e14_per_cm2": {"Ce": 1.81, "Ho": 5.44}, "method": "Learned potentials made this structure. NEP89 quenched the two films, and PET-MAD relaxed them, and then, with every mass set to 25 u, melted the middle of the stack at 5000 K, held it at 3200 K for 4.5 ps, cooled it to 1400 K in 9 ps and then to 100 K, and relaxed it. r²SCAN in our DFT code at 500 eV (PAW, Γ point, dipole correction) then relaxed it for up to 12 steps, towards 0.12 eV/Å. Atoms tagged 0 stayed where the potentials put them, and those tagged 2 moved as one body. The undoped stacks' and crystalline oxides' values were calculated beforehand in our DFT code, with the same PAW files. A threshold shift is the vacuum step of a blank, which is the same stack with a layer of HfO₂, less this stack's. The learned potential is poor for open 4f shells, so it melted Y in place of Ho, and only the DFT relaxation tells the two apart. There Ho is trivalent, with its 4f electrons held in the core, so their levels are left out of the gap.", "check_against_measurements": "This method missed its check: for six elements, differences between mean shifts were 0.32 V off, where 0.25 was allowed and predicting no change gives 0.44. That supports a large change's direction, and not its size. The other quantities are unchecked. No measured shift was compared for Ce. No measured shift was compared for Ho.", "limits": "There is no silicon channel, gate metal or fixed charge, and the layer was put at the interface by hand. The potentials have no explicit long-range electrostatics. PET-MAD's energies favour large dipoles more than r²SCAN's do, so it probably exaggerates differences between layers. The slab's free faces can set its gap. The melt's height is fixed by an assumed volume for each oxide, which the added thickness mostly repeats.", "note": "This is one small glass. Its step scatters from glass to glass by 0.6 to 1.2 V, depending on the layer, so only the mean of many is a prediction. A state's shares are as our DFT code divides it among the atoms, and another division would give other shares.", "caution": "Some of these results are doubtful; see the notes after them.", "zero_of_the_shifts": "The blank only adds HfO₂ to HfO₂, which should shift nothing, yet its vacuum step lies 0.26 ± 0.05 V from that of the stack with no layer, for an unknown cause. So the zero of these shifts is unsure by about that much, and those from the blank were mostly more negative than the measured ones.", "threshold_shift_of_all_cells_V": {"mean": -0.411, "standard_error": 0.067, "cells": 126, "mean_from_the_stack_with_no_layer": -0.133}, "r2SCAN": {"vacuum_step_hafnia_less_silica_eV": -0.044, "slab_gap_eV": 1.025, "highest_filled_state_shares": {"Si": 0.0, "O": 0.94, "Hf": 0.05, "Ho": 0.01, "Ce": 0.0}, "lowest_empty_state_shares": {"Si": 0.0, "O": 0.05, "Hf": 0.0, "Ho": 0.0, "Ce": 0.95}, "threshold_shift_V": -2.038, "largest_force_left_eV_per_angstrom": 0.083, "dopants": {"Ce": {"effective_coordination_number": 4.04, "oxygen_bond_angstrom": 2.17, "share_of_its_oxygens_on_Si": 0.62, "share_of_its_oxygens_on_Hf": 0.38}, "Ho": {"effective_coordination_number": 5.39, "oxygen_bond_angstrom": 2.253, "share_of_its_oxygens_on_Si": 0.48, "share_of_its_oxygens_on_Hf": 0.59}}, "Si_O_Si_bridges": 39, "oxygens_on_one_Si": 18, "O_O_bonds": 0}, "structure_from_the_learned_potentials": {"cell_angstrom": [10.5, 10.5, 29.0], "elements": "Si Si Si O O Si O Si O O O O O Si O Si O Si O O O Si O O Si O O O O O Si Si Si O Si Si O Si O O O O Si O Si O O O O O Si Si O O O Si Si O O O Si O O Si O O O O O O O O Hf O O O Hf O O O O O O O O O O O Hf Hf O O O O Hf O Hf Hf Hf Hf Hf O O O O Hf O Hf O Hf Hf O O O O Hf O O Hf O Hf Hf Hf O O Hf Hf O Hf Hf O O O O Hf O O O O O O O O O O Ho O Ce O O O O Ce O Ho O O Ho O Ho O Ho O O Ho", "tags": "100000100111101010100010000011111100110000011010001111111110111101101000122212212212222111111221112121211212122211211122211221112212212111221221111111111111111111111", "positions_angstrom": [[4.272, 5.779, 11.653], [4.351, 6.326, 8.697], [2.448, 8.462, 7.848], [2.838, 4.144, 6.008], [7.627, 9.33, 5.15], [5.653, 1.527, 7.597], [4.906, 0.988, 8.871], [7.677, 0.293, 5.844], [6.146, 0.677, 6.278], [4.712, 4.856, 16.602], [5.89, 5.735, 11.544], [3.784, 6.349, 10.216], [2.072, 6.365, 15.224], [7.079, 5.138, 5.95], [9.627, 9.184, 13.368], [1.261, 4.443, 6.258], [1.503, 3.958, 10.453], [0.442, 7.311, 6.199], [5.255, 9.798, 10.598], [1.574, 8.473, 6.464], [0.241, 3.421, 5.456], [9.214, 2.897, 5.773], [7.642, 7.556, 12.517], [8.537, 1.519, 5.114], [8.112, 7.9, 5.78], [5.745, 7.101, 8.538], [7.882, 7.853, 7.401], [10.353, 6.924, 7.649], [9.515, 3.889, 9.669], [0.238, 0.158, 11.294], [0.067, 7.568, 9.164], [9.356, 10.174, 10.545], [7.425, 6.298, 11.542], [0.249, 6.174, 9.964], [7.291, 6.694, 8.39], [4.309, 4.074, 6.686], [7.538, 9.124, 14.764], [8.52, 8.125, 13.828], [3.362, 9.729, 8.196], [4.557, 2.524, 6.999], [8.149, 4.062, 5.389], [8.451, 0.153, 7.262], [8.473, 1.536, 8.131], [9.561, 8.729, 9.799], [4.064, 10.341, 9.571], [7.405, 5.312, 7.542], [1.453, 8.388, 9.122], [3.285, 7.091, 7.762], [7.002, 2.208, 8.2], [9.685, 7.836, 5.346], [0.935, 10.397, 16.396], [6.098, 5.822, 16.502], [7.819, 6.545, 9.933], [3.667, 4.253, 11.921], [2.13, 2.004, 12.119], [1.805, 0.449, 11.711], [6.317, 0.246, 11.5], [9.067, 1.026, 9.568], [1.483, 4.237, 13.263], [4.376, 4.826, 8.121], [2.097, 3.629, 11.914], [8.254, 5.04, 12.161], [7.95, 10.217, 11.418], [0.428, 4.616, 9.422], [0.984, 4.418, 7.877], [9.082, 2.45, 12.829], [5.833, 0.312, 13.024], [9.368, 2.627, 7.371], [2.766, 0.2, 10.434], [7.318, 6.586, 5.216], [1.026, 5.926, 5.62], [5.529, 4.662, 5.761], [0.963, 9.72, 19.821], [3.724, 6.348, 22.064], [6.211, 1.102, 23.823], [3.724, 9.847, 22.065], [6.5, 2.698, 19.68], [6.253, 6.348, 21.866], [1.006, 6.344, 21.887], [5.784, 7.332, 16.14], [6.21, 4.599, 23.82], [3.412, 1.094, 23.884], [5.016, 4.332, 20.183], [8.651, 8.096, 23.886], [0.966, 4.594, 23.843], [6.211, 8.104, 23.816], [8.98, 2.841, 22.072], [10.204, 2.959, 18.272], [3.876, 0.955, 17.99], [3.547, 8.13, 18.86], [4.289, 9.285, 15.01], [10.259, 4.623, 20.228], [7.563, 4.573, 19.946], [6.253, 9.855, 21.862], [2.263, 6.345, 23.466], [5.256, 0.914, 16.211], [0.896, 6.508, 19.713], [8.923, 4.566, 18.41], [10.098, 1.093, 22.366], [6.003, 2.897, 16.079], [7.504, 9.846, 23.451], [5.097, 2.75, 18.027], [1.007, 9.846, 21.886], [6.462, 1.78, 10.976], [2.688, 2.517, 18.674], [2.262, 2.843, 23.466], [5.086, 1.03, 19.956], [10.095, 4.592, 22.369], [5.063, 8.2, 20.284], [7.504, 6.346, 23.453], [2.262, 9.845, 23.467], [8.98, 9.844, 22.07], [10.246, 8.171, 20.25], [2.745, 10.127, 19.0], [6.255, 2.844, 21.864], [1.021, 2.99, 19.738], [1.894, 7.237, 18.004], [4.475, 2.948, 14.714], [7.503, 2.842, 23.452], [3.411, 8.095, 23.883], [4.842, 4.597, 22.347], [3.882, 4.414, 18.582], [6.413, 6.405, 19.734], [1.008, 2.839, 21.884], [3.726, 2.846, 22.068], [6.512, 9.787, 19.547], [6.018, 9.329, 16.152], [2.272, 8.027, 20.349], [4.841, 8.099, 22.345], [4.843, 1.097, 22.346], [2.351, 10.131, 12.99], [0.967, 8.096, 23.844], [8.65, 4.592, 23.884], [9.953, 6.288, 18.271], [10.096, 8.095, 22.368], [6.797, 4.861, 15.347], [7.571, 2.952, 17.841], [1.106, 8.951, 15.662], [0.967, 1.097, 23.843], [8.653, 1.092, 23.885], [0.18, 1.098, 20.203], [8.981, 6.345, 22.074], [3.41, 4.597, 23.881], [2.168, 4.84, 19.499], [7.686, 1.028, 19.767], [2.651, 8.231, 14.196], [7.672, 2.295, 15.169], [8.855, 4.38, 14.454], [3.769, 6.576, 12.964], [7.366, 10.056, 17.575], [4.949, 9.487, 18.01], [4.608, 6.365, 18.657], [8.183, 3.03, 11.076], [9.131, 6.846, 14.642], [3.283, 4.842, 14.404], [2.41, 0.656, 16.426], [0.267, 10.121, 17.895], [0.315, 6.912, 16.342], [9.683, 4.683, 16.212], [4.038, 0.822, 14.236], [7.093, 5.742, 17.787], [8.954, 1.106, 17.871], [10.189, 0.76, 15.748], [7.461, 8.026, 19.59], [8.752, 0.584, 14.084]]}, "structure_after_r2SCAN": {"cell_angstrom": [10.5, 10.5, 29.0], "elements": "Si Si Si O O Si O Si O O O O O Si O Si O Si O O O Si O O Si O O O O O Si Si Si O Si Si O Si O O O O Si O Si O O O O O Si Si O O O Si Si O O O Si O O Si O O O O O O O O Hf O O O Hf O O O O O O O O O O O Hf Hf O O O O Hf O Hf Hf Hf Hf Hf O O O O Hf O Hf O Hf Hf O O O O Hf O O Hf O Hf Hf Hf O O Hf Hf O Hf Hf O O O O Hf O O O O O O O O O O Ho O Ce O O O O Ce O Ho O O Ho O Ho O Ho O O Ho", "tags": "100000100111101010100010000011111100110000011010001111111110111101101000122212212212222111111221112121211212122211211122211221112212212111221221111111111111111111111", "positions_angstrom": [[4.298, 5.586, 11.561], [4.351, 6.326, 8.697], [2.448, 8.462, 7.848], [2.838, 4.144, 6.008], [7.627, 9.33, 5.15], [5.653, 1.527, 7.597], [4.928, 0.964, 8.864], [7.677, 0.293, 5.844], [6.146, 0.677, 6.278], [4.683, 4.705, 16.237], [5.91, 5.446, 11.346], [3.779, 6.314, 10.21], [2.066, 6.204, 15.024], [7.079, 5.138, 5.95], [9.576, 8.99, 12.986], [1.261, 4.443, 6.258], [1.394, 3.794, 10.399], [0.442, 7.311, 6.199], [5.166, 9.729, 10.585], [1.574, 8.473, 6.464], [0.241, 3.421, 5.456], [9.214, 2.897, 5.773], [7.463, 7.415, 12.437], [8.537, 1.519, 5.114], [8.112, 7.9, 5.78], [5.745, 7.101, 8.538], [7.882, 7.853, 7.401], [10.353, 6.924, 7.649], [9.417, 3.904, 9.577], [0.199, 0.146, 11.236], [0.076, 7.535, 9.171], [9.315, 10.117, 10.538], [7.388, 6.161, 11.46], [0.272, 6.131, 9.957], [7.291, 6.694, 8.39], [4.309, 4.074, 6.686], [7.634, 9.019, 14.577], [8.514, 7.973, 13.619], [3.362, 9.729, 8.196], [4.557, 2.524, 6.999], [8.149, 4.062, 5.389], [8.451, 0.153, 7.262], [8.473, 1.536, 8.131], [9.547, 8.692, 9.763], [4.036, 10.349, 9.556], [7.405, 5.312, 7.542], [1.46, 8.362, 9.128], [3.285, 7.091, 7.762], [7.002, 2.208, 8.2], [9.685, 7.836, 5.346], [0.901, 10.222, 16.039], [6.092, 5.631, 16.144], [7.841, 6.505, 9.902], [3.612, 4.097, 11.77], [2.092, 1.895, 12.159], [1.768, 0.376, 11.639], [6.246, 0.143, 11.497], [9.019, 0.998, 9.565], [1.428, 4.153, 13.167], [4.376, 4.826, 8.121], [2.034, 3.502, 11.847], [8.28, 4.944, 12.053], [7.866, 10.142, 11.335], [0.372, 4.569, 9.401], [0.984, 4.418, 7.877], [9.017, 2.32, 12.531], [5.82, 0.159, 13.026], [9.368, 2.627, 7.371], [2.716, 0.286, 10.336], [7.318, 6.586, 5.216], [1.026, 5.926, 5.62], [5.529, 4.662, 5.761], [0.898, 9.486, 19.47], [3.606, 6.12, 21.704], [6.093, 0.873, 23.463], [3.606, 9.619, 21.705], [6.433, 2.504, 19.353], [6.136, 6.12, 21.506], [0.888, 6.116, 21.527], [5.857, 7.156, 15.796], [6.092, 4.371, 23.46], [3.294, 0.866, 23.523], [4.92, 4.14, 19.835], [8.533, 7.867, 23.526], [0.848, 4.366, 23.483], [6.093, 7.876, 23.456], [8.863, 2.613, 21.711], [10.163, 2.743, 17.914], [3.86, 0.757, 17.72], [3.475, 7.927, 18.524], [4.243, 9.082, 14.809], [10.176, 4.392, 19.87], [7.485, 4.341, 19.617], [6.135, 9.627, 21.502], [2.145, 6.117, 23.106], [5.248, 0.726, 15.962], [0.817, 6.286, 19.374], [8.875, 4.35, 18.089], [9.98, 0.864, 22.006], [6.009, 2.693, 15.78], [7.386, 9.618, 23.091], [5.049, 2.601, 17.699], [0.89, 9.618, 21.525], [6.335, 1.686, 10.983], [2.637, 2.294, 18.345], [2.145, 2.615, 23.106], [4.985, 0.819, 19.586], [9.978, 4.364, 22.009], [4.983, 7.973, 19.932], [7.386, 6.117, 23.093], [2.145, 9.617, 23.107], [8.862, 9.615, 21.709], [10.168, 7.958, 19.881], [2.678, 9.907, 18.64], [6.138, 2.616, 21.503], [0.957, 2.77, 19.386], [1.81, 7.051, 17.688], [4.435, 2.741, 14.476], [7.386, 2.614, 23.092], [3.293, 7.867, 23.522], [4.724, 4.369, 21.987], [3.81, 4.226, 18.231], [6.321, 6.18, 19.393], [0.89, 2.611, 21.524], [3.608, 2.618, 21.707], [6.445, 9.548, 19.238], [6.019, 9.158, 15.87], [2.203, 7.81, 20.018], [4.723, 7.871, 21.985], [4.725, 0.869, 21.986], [2.343, 9.943, 12.812], [0.849, 7.868, 23.483], [8.532, 4.364, 23.524], [9.876, 6.085, 17.943], [9.979, 7.867, 22.008], [6.798, 4.66, 15.004], [7.543, 2.692, 17.516], [1.072, 8.762, 15.333], [0.849, 0.868, 23.483], [8.535, 0.863, 23.525], [0.034, 0.863, 19.8], [8.863, 6.116, 21.714], [3.292, 4.368, 23.521], [2.076, 4.612, 19.117], [7.593, 0.826, 19.498], [2.664, 8.025, 13.972], [7.684, 2.141, 14.833], [8.892, 4.146, 14.219], [3.894, 6.358, 12.908], [7.347, 9.862, 17.317], [4.915, 9.265, 17.691], [4.535, 6.159, 18.294], [7.998, 3.001, 10.908], [9.139, 6.695, 14.403], [3.29, 4.672, 14.281], [2.379, 0.481, 16.056], [0.228, 9.923, 17.527], [0.277, 6.756, 16.056], [9.695, 4.517, 15.95], [3.9, 0.644, 14.131], [7.034, 5.491, 17.458], [8.945, 0.866, 17.724], [10.187, 0.603, 15.373], [7.384, 7.789, 19.252], [8.734, 0.417, 13.804]]}, "notes_on_the_results": {"known_limit": "Where our DFT code holds a lanthanide's 4f shell in the core, it uses pslibrary's PAW files with an added f projector. That projector was set by agreement with VASP, so a repeat in VASP isn't wholly independent. "}, "run_times": ["melt and quench of 2 cells with the learned potential PET-MAD, 64 runs (165 atoms): 2,097 to 5,542 s each on 4 vCPUs (AMD EPYC, Intel Xeon).", "r²SCAN relaxation in our DFT code, 128 runs (165 atoms): 341 to 6,477 s each on 16 vCPUs (AMD EPYC, Intel Xeon).", "HSE06 single point in our DFT code, 4 runs (165 atoms): 601 to 777 s each on 16 vCPUs (AMD EPYC)."]}